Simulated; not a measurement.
{"formula": "MgZnTi2O6", "space_group": "C2/c", "property": "spin–orbit splittings at the band edges", "method": {"name": "r²SCAN with spin–orbit coupling", "program": "dft", "known_error": "In our tests on 11 semiconductors with no atom heavier than tellurium, r²SCAN's split-off energies were typically 5% under the measured ones (in Carrier and Wei, arXiv:cond-mat/0403409), while its gaps are usually too narrow, and its spin splittings have had only one test against measurement (Sakano et al., arXiv:1205.3005)."}, "notes": ["The bands, and so the gap, were made self-consistent with spin–orbit coupling, with no atom moved.", "The crystal has an inversion, which with time reversal keeps every level twofold, so no band's spins are split.", "Coordinates of k are in the reciprocal axes of the conventional cell.", "The remaining notes are on the crystal's structure and ground state.", "In a wide-gap oxide of Ti, V, Nb, Ta, Mo or W, the gap in r²SCAN is typically 0 to 15% below the measured edge of absorption, by our tests."], "structure": {"cell": {"a": 9.753, "b": 9.07, "c": 5.322, "beta": 101.61}, "sites": [["Mg", "4e", 0, 0.0887, 0.25], ["Zn", "4e", 0, 0.7399, 0.25], ["Ti", "8f", 0.1934, 0.4064, 0.2951], ["O", "8f", 0.116, 0.2537, 0.1169], ["O", "8f", 0.1165, 0.0888, 0.6273], ["O", "8f", 0.134, 0.4249, 0.6058]], "relaxed_in": "r²SCAN", "starting_structure": "a calculated one from the Alexandria database"}, "values": {"r²SCAN_gap_without_the_coupling_eV": 3.78, "r²SCAN_gap_with_the_coupling_eV": 3.78, "valence_top_at": "near k = (0.46, 0, −0.21)", "conduction_bottom_at": "zone-boundary point k = (1, 0, 0)", "valence_spin_splitting_meV": 0, "valence_spin_splitting_coefficient_α_eV_Å": 0, "conduction_spin_splitting_meV": 0, "conduction_spin_splitting_coefficient_α_eV_Å": 0}, "ground_state": {"method": "r²SCAN", "program": "dft", "energy_above_hull_meV_per_atom": 102, "magnetic_order": "none"}, "notes_on_the_results": {"notes": ["Without the coupling, neither edge is a threefold level that lies clear of the other bands, so no split-off energy is given.", "The remaining notes are on the crystal's structure and ground state.", "Another structure of this formula, one from the Materials Project in space group R3, lies 97 meV per atom below the crystal."]}, "run_times": {"this_property": ["r²SCAN+SOC single point with band energies (20 atoms, 48 k-points, with a search for the band edges over many further k-points): 10 s on 16 vCPUs (AMD EPYC)."]}}